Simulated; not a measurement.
{"formula": "RbSnIO6", "space_group": "P6_322", "property": "Mössbauer parameters", "of": {"nucleus": "119Sn"}, "method": {"name": "r²SCAN", "program": "dft", "known_error": "In our tests its isomer shifts missed 27 measured ones by 0.12 mm/s on average, and its splittings were typically a quarter off, and too large for tin(II)."}, "notes": ["The parameters are for atoms at rest. Velocities are for the γ ray of 23.87 keV. The splitting has the sign of eQVzz, for the excited level's tabulated quadrupole moment Q of −132 mb (Stone, IAEA, INDC(NDS)-0833, 2021).", "The isomer shift is against CaSnO₃ or SnO₂, from the density at the nucleus by a straight line that is fitted to the measured shifts of 27 sites. How well it ranks similar crystals hasn't been tested.", "Spin–orbit coupling is left out, which can move the gradients at and beside Sn and I. In our tests it moved some heavy elements' by next to nothing, and Bi's in Bi₂Se₃ by over half.", "The remaining notes are on the crystal's structure and ground state.", "The gap in r²SCAN is typically 20 to 30% too narrow, by our tests."], "values": {"sites": {"Sn": {"isomer_shift_mm_per_s": 0.17, "quadrupole_splitting_mm_per_s": -0.56, "Vzz_1e21_V_per_m2": 6.74, "asymmetry": 0, "Vzz_axis": "along c"}}}, "structure": {"cell": {"a": 5.306, "c": 12.652}, "sites": [["Rb", "2a", 0, 0, 0], ["Sn", "2c", "1/3", "2/3", 0.25], ["I", "2d", "1/3", "2/3", 0.75], ["O", "12i", 0.0254, 0.3944, 0.8364]], "relaxed_in": "r²SCAN", "starting_structure": "a calculated one from the Materials Project"}, "ground_state": {"method": "r²SCAN", "program": "dft", "energy_above_hull_meV_per_atom": 38, "magnetic_order": "none"}, "notes_on_the_results": {"notes": ["By Löwdin's projections, Sn's valence shell holds 0.83 s and 1.43 p electrons, of which the p orbital along the axis of Vzz holds 0.45 electrons, and the two across it 0.49 each on average. These counts move charge from anions to cations, so they compare only between sites with like neighbours, and to about 0.03 electron. In our tests an imbalance of under 0.2 electron followed the gradient poorly. In a few test crystals an s electron was worth about +3.6 mm/s of shift, and a p electron −0.4."]}, "run_times": {"this_property": ["r²SCAN single point with electric field gradients (18 atoms, 147 k-points): 14 s on 4 vCPUs (AMD EPYC).", "r²SCAN single point (18 atoms, 147 k-points): 34 s on 4 vCPUs (AMD EPYC).", "Together these used 3.2 vCPU-minutes."]}}